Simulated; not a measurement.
{"reaction": "[Au(OH)₂(H₂O)₂]⁺ + 2 e⁻ ⇌ [Au(OH)₂]⁻ + 2 H₂O", "what": "Reduction of Au(III) with only water's ligands, at a net charge of +1, to Au(I), with no proton", "about": "An equilibrium in water at 25 °C and infinite dilution, of the sort that decides what wet etches, cleans and polishes dissolve and keep in solution. A complex here has one central atom, and is given in its lowest form found, with whatever number of bound waters that has. Ions and ligands are crossed to fill series, so many of these species would really precipitate, polymerise or react further, or form too slowly to be seen, and none of that is considered.", "series": ["Reduction of M(III) with only water's ligands, at a net charge of +1, to M(I), with no proton", "Reduction of Au(III) with only water's ligands, at a net charge of q, to Au(I), with no proton"], "method": {"solvent": "There are two models of the water, both inside a continuum. The fuller one gives each solute 12 explicit outer waters, beyond any that are bound to its centre. The other has no outer waters. The continuum has no hydrogen bonds, and hydrates small or highly charged ions too weakly, so without outer waters a reaction that neutralises charge is often too favourable by many powers of ten.", "structures": "The learned potential OrbMol-v2, with a cheap continuum and corrections from DFT, searched the number of bound waters, the donors, the protons' places, the shape and the conformation. The lowest forms were then relaxed in B3LYP-D4 by PySCF, in C-PCM water with SMD's radii, with def2-SVP on H to F, def2-TZVP on heavier atoms (less the main groups' f functions), and diffuse functions on N, chalcogens and halogens. They were ranked by their free energy in ωB97M-V, the main method, less 8 kJ/mol for each bound water, which is our estimate of its gain from outer waters. The lowest was given outer waters, as were any close second and any likely form with one or two more bound waters, which may last only among outer ones. The lowest of those was then taken, by that method and the potential's vibrations, or by DFT's own where those were in doubt. It's used in every method. The model with no outer waters uses the form from which that cluster was begun, which needn't be its own lowest. Except under its clusters, a species is described below as it is with no outer waters.", "outer_waters": "The learned potential searched about 250 arrangements of the outer waters on that form, and B3LYP-D4 relaxed the whole of the likeliest cluster in which the solute keeps its protons and ligands. Its vibrations are from one-sided differences of DFT's forces, less the potential's estimate of their anharmonic error. A solute X has the chemical potential of X(H₂O)₁₂, less that of (H₂O)₁₂ at a twelfth of the liquid's concentration. One minimum so stands for the liquid's many arrangements. Bound waters may come off as it relaxes, which leaves more than 12 outer ones, and those further ones are subtracted at water's own chemical potential. The solute's conformation isn't searched again among the waters, so it may keep an inner hydrogen bond that they would really open. A free ligand, or an ion with only water's ligands, usually has the mean of two or three independent searches. Any CCSD(T) value with outer waters is ωB97M-V's, plus what CCSD(T) changes in the reaction without them, in which each proton is for this counted as H₃O⁺ less H₂O. There is none if a species has another form among the waters.", "free_energies": "All methods share the terms for nuclear motion: a rigid rotor with B3LYP-D4's unscaled harmonic vibrations, from differences of its forces, with Grimme's free-rotor entropy for modes under about 100 cm⁻¹. Small imaginary wavenumbers, which waters' nearly free turns often give, count as real. The terms include the spin's multiplicity and the symmetry number, which for a complex and its clusters is that of its donors on the nearest ideal polyhedron, halved if it's chiral and its ligand isn't. A linear complex has the whole molecule's, if that is larger. Other forms, conformers and orbital degeneracy aren't counted. Solutes are at 1 mol/L, and water is the pure liquid.", "energies": "Final energies are single points by PySCF, in the def2-TZVPD basis with density fitting, in SMD's continuum of water at 25 °C, with SMD18's radii for Br and I and at least 2 Å for each metal. Elements past Kr have def2's scalar-relativistic core potentials, and there is no other relativity, no spin–orbit coupling and no counterpoise correction. The second continuum is C-PCM, with 1.2 times the van der Waals radii (1.32 Å for H, and at least 2.4 Å for metals) and no surface tensions. The values in a vacuum are on the same structures. There most ions with two or more negative charges don't bind their last electrons, which only the basis holds in. CCSD(T) is a composite estimate of its basis limit in a vacuum, with ωB97M-V's solvation energy added: Hartree–Fock in quadruple zeta, MP2's correlation extrapolated from triple and quadruple zeta (both by PySCF), and Psi4's DLPNO-CCSD(T) less its local MP2 in triple zeta, with its normal cut-offs, but for a tight one on pairs and looser ones on triples. The bases are jun-cc-pV(n+d)Z for H, B to F and Al to Cl, cc-pwCVnZ for the d block, and aug-cc-pwCVnZ less its highest diffuse shell for the heavier p block, with core potentials from Cu on. The d block's outer cores and the heavier p block's d shells are correlated, and other cores are frozen. On 14 small reactions of ours, the local approximation was 0.014 eV (0.6% of their mean size) from canonical CCSD(T) on average, and at most 0.04 eV (3%), and bound every complex a little too weakly.", "water": "With outer waters, a water molecule's chemical potential is the step from (H₂O)₁₂ to (H₂O)₁₃, by the means of about 16 searches of each. Without them, it's that of one molecule in the continuum, at 55.34 mol/L.", "protons": "With outer waters, the proton's chemical potential is calculated, as the step from (H₂O)₁₂ to H⁺(H₂O)₁₂. Without them it isn't calculated: its hydration free energy is −1112.5 kJ/mol, which Tissandier and colleagues derived from measurements (as given by Kelly, Cramer and Truhlar, J. Phys. Chem. B 111, 408).", "electrons": "The electron is at the standard hydrogen electrode, with H₂ gas at 1 bar calculated in the same method.", "properties": "Charges, spins and Wiberg's bond orders are of ωB97M-V's orbitals in SMD, in intrinsic atomic orbitals that are built on the free atoms' Hartree–Fock orbitals. The frontier levels are that calculation's too, where the lowest empty one is often a diffuse state, and the dipole is about the centre of mass.", "tests": "Of 464 species that were searched again with twice the starts, 13 came out over 14 kJ/mol lower with outer waters, which is 2.5 powers of ten in a constant, and 13 as much higher. The largest fall was 25 kJ/mol. Of 925 searches of outer waters on ions that had several, 1 ended over 25 kJ/mol above their middle one, or the lower of two. Such a stray is left out, but wouldn't be noticed in a complex with a ligand, which nearly always has only one. In 189 reactions with no outer waters, ωB97M-V/def2-QZVPPD was 2.9 kJ/mol from the main method on average (4.2% of their free energies' mean size). In 189 reactions with no outer waters, ωB97M-V by Psi4 was 0.9 kJ/mol from the main method on average (1.3% of their free energies' mean size).", "runs": "The runs below include those on rival forms, whose warnings needn't apply to the forms that are used."}, "results": [{"model": "with 12 outer waters", "equation": "[Au(OH)₂(H₂O)₂]⁺ + 2 e⁻ ⇌ [Au(OH)₂]⁻ + 2 H₂O", "known_error": "Against 76 potentials that were measured, or follow from measured constants, ωB97M-V's values with 12 outer waters were 0.20 V off on average (34% of their mean size), with a mean error of +0.12. The other methods' average misses were: PBE0-D3(BJ) 0.19, r²SCAN-D4 0.31, CCSD(T) 0.08 (on 12). Between like-charged cases that differ only in the ion or the ligand, the 104 changes were off by 35% of their measured mean size, and 96% of the 83 of 0.2 V or more had the right sign. Within one oxidation state, the 46 changes were off by 14% of their measured mean size, and 100% of the 35 of 0.2 V or more had the right sign. The check of ωB97M-V, whose marks were 0.3 V, 50% and 85%, was passed. For the 47 with only water's ligands, the mean error was +0.14, with a standard deviation of 0.27. Too few have this case's charges or this ion to give an error for those.", "scatter": "Independent searches of one solute's outer waters scatter by about 6 kJ/mol, which here is a standard deviation of about 0.02 in the value.", "standard potential against the hydrogen electrode, in V": {"ωB97M-V": 0.92, "PBE0-D3(BJ)": 0.97, "r²SCAN-D4": 0.73, "CCSD(T)": 0.92}, "agreement": "The 4 methods agree in sign, and span 0.24, or 26% of ωB97M-V's value. They share the structures and the model of the water, whose errors aren't in that spread."}, {"model": "with no outer waters", "equation": "[Au(OH)₂(H₂O)₂]⁺ + 2 e⁻ ⇌ [Au(OH)₂]⁻ + 2 H₂O", "known_error": "Against 76 potentials that were measured, or follow from measured constants, ωB97M-V's values with no outer waters were 0.47 V off on average (83% of their mean size), with a mean error of +0.43. The other methods' average misses were: PBE0-D3(BJ) 0.36, r²SCAN-D4 0.27, LC-ωPBE-D3(BJ) 0.44, CCSD(T) 0.29 (on 12). Between like-charged cases that differ only in the ion or the ligand, the 104 changes were off by 29% of their measured mean size, and 99% of the 83 of 0.2 V or more had the right sign. Within one oxidation state, the 46 changes were off by 18% of their measured mean size, and 100% of the 35 of 0.2 V or more had the right sign. The check of ωB97M-V, whose marks were 0.3 V, 50% and 85%, was missed. For the 47 with only water's ligands, the mean error was +0.43, with a standard deviation of 0.37. Too few have this case's charges or this ion to give an error for those.", "standard potential against the hydrogen electrode, in V": {"ωB97M-V": 1.27, "PBE0-D3(BJ)": 1.11, "r²SCAN-D4": 0.94, "LC-ωPBE-D3(BJ)": 1.07, "CCSD(T)": 1.17}, "agreement": "The 5 methods agree in sign, and span 0.33, or 26% of ωB97M-V's value. They share the structures and the model of the water, whose errors aren't in that spread.", "in_another_continuum": {"ωB97M-V in C-PCM": 1.37}}], "free_energy's_parts_kJ_per_mol, with H₂ as the reductant": {"ωB97M-V energy in a vacuum": 2063.8, "ωB97M-V SMD solvation": 21.6, "the protons' cited hydration": -2225.1, "B3LYP-D4 nuclear motion, with spin and symmetry": -105.5, "total with no outer waters": -245.2, "ωB97M-V change to the model with outer waters": 66.8, "total with 12 outer waters": -178.3}, "species": [{"species": "[Au(OH)₂(H₂O)₂]⁺", "spin": "singlet", "spins_tried": ["singlet"], "coordination_number": 4, "shape": "square planar", "opposite_each_other": ["H₂O and OH", "H₂O and OH"], "bonds_to_the_centre": [{"donor": "OH", "B3LYP-D4_lengths_Å": [1.946, 1.949], "ωB97M-V_bond_orders": [0.6, 0.59]}, {"donor": "H₂O", "B3LYP-D4_lengths_Å": [2.085, 2.087], "ωB97M-V_bond_orders": [0.27, 0.27]}], "ωB97M-V_charges_e": {"Au": 1.49, "OH, on average": -0.46, "H₂O, on average": 0.22}, "most_positive_proton": {"on": "O", "ωB97M-V_charge_e": 0.462, "B3LYP-D4_bond_length_Å": 0.977}, "ωB97M-V_levels_eV": {"highest filled": -10.987, "lowest empty": -1.217}, "ωB97M-V_dipole_D": 8.45, "ωB97M-V_SMD_solvation_energy_kJ_per_mol": -364.2, "CCSD_T1_diagnostic": 0.0167, "B3LYP-D4_zero_point_energy_kJ_per_mol": 205.7, "symmetry_number": 2, "searched": {"relaxations by the learned potential": 264, "constitutions ranked by DFT": 3, "forms that DFT began to relax": 5}, "B3LYP-D4_harmonic_wavenumbers_cm⁻¹": "88 124 129 161 174 197 214 228 317 435 444 606 616 656 677 824 853 1026 1117 1592 1598 3675 3678 3736 3739 3744 3748", "B3LYP-D4_atoms_Å": "Au 0.000 0.000 0.000; O -0.755 -0.156 1.790; O 1.688 0.705 0.665; O -1.768 -0.792 -0.776; O 0.777 0.039 -1.934; H -0.665 0.716 2.213; H 1.665 0.637 1.636; H -2.515 -0.675 -0.157; H -2.037 -0.367 -1.613; H 0.374 0.743 -2.479; H 1.738 0.213 -1.939", "its_clusters_with_outer_waters": [{"hydrogen_bonds_given_to_the_outer_waters": 6, "hydrogen_bonds_taken_from_them": 4, "ωB97M-V_charge_on_them_e": 0.38, "B3LYP-D4_bonds_to_the_centre_Å": {"OH": [1.969, 1.973], "H₂O": [2.037, 2.051]}, "ωB97M-V_chemical_potential_less_that_with_no_outer_waters_kJ_per_mol": -42.7}, {"hydrogen_bonds_given_to_the_outer_waters": 6, "hydrogen_bonds_taken_from_them": 4, "ωB97M-V_charge_on_them_e": 0.33, "B3LYP-D4_bonds_to_the_centre_Å": {"OH": [1.967, 1.97], "H₂O": [2.056, 2.059]}, "ωB97M-V_chemical_potential_less_that_with_no_outer_waters_kJ_per_mol": -30.0}, {"hydrogen_bonds_given_to_the_outer_waters": 6, "hydrogen_bonds_taken_from_them": 3, "ωB97M-V_charge_on_them_e": 0.39, "B3LYP-D4_bonds_to_the_centre_Å": {"OH": [1.965, 1.975], "H₂O": [2.039, 2.047]}, "ωB97M-V_chemical_potential_less_that_with_no_outer_waters_kJ_per_mol": -43.8}], "the_first_cluster's_B3LYP-D4_atoms_Å": "Au 0.000 0.000 0.000; O -0.980 -0.283 1.684; O 1.415 0.993 0.951; O -1.526 -0.938 -0.970; O 1.042 0.204 -1.754; H -1.866 0.134 1.570; H 1.202 0.994 1.912; H -2.178 -0.198 -1.203; H -1.280 -1.450 -1.834; H 0.447 0.610 -2.508; H 1.844 0.822 -1.706; O 3.094 1.830 -1.792; H 3.630 1.727 -2.592; H 3.649 1.505 -1.036; O 4.063 0.750 0.477; H 3.107 0.771 0.742; H 4.514 1.337 1.102; O -4.466 0.362 -3.530; H -5.039 -0.390 -3.315; H -4.079 0.647 -2.667; O -3.525 0.910 1.435; H -4.246 0.318 1.703; H -3.636 1.704 1.983; O -2.146 -0.338 -4.735; H -2.233 -0.353 -5.700; H -3.046 -0.118 -4.375; O -1.053 -2.253 -3.100; H -1.389 -1.648 -3.803; H -0.073 -2.295 -3.212; O 1.088 3.384 -0.423; H 1.159 2.627 0.205; H 1.775 3.164 -1.081; O -1.281 3.120 -1.751; H -1.604 4.010 -1.958; H -0.439 3.244 -1.235; O -3.095 1.116 -1.280; H -2.476 1.876 -1.408; H -3.376 1.153 -0.337; O 0.485 0.891 3.601; H -0.170 0.393 3.046; H 0.926 0.218 4.141; O -0.299 1.322 -3.579; H -0.993 0.764 -4.008; H -0.767 2.023 -3.068; O 1.694 -2.222 -3.015; H 2.173 -2.033 -3.836; H 1.632 -1.359 -2.551"}, {"species": "[Au(OH)₂]⁻", "spin": "singlet", "coordination_number": 2, "shape": "linear", "bonds_to_the_centre": [{"donor": "OH", "B3LYP-D4_lengths_Å": [2.027, 2.027], "ωB97M-V_bond_orders": [0.41, 0.41]}], "ωB97M-V_charges_e": {"Au": 0.43, "OH, on average": -0.71}, "most_positive_proton": {"on": "O", "ωB97M-V_charge_e": 0.376, "B3LYP-D4_bond_length_Å": 0.969}, "ωB97M-V_levels_eV": {"highest filled": -9.038, "lowest empty": 1.169}, "ωB97M-V_dipole_D": 2.64, "ωB97M-V_SMD_solvation_energy_kJ_per_mol": -281.1, "CCSD_T1_diagnostic": 0.016, "B3LYP-D4_zero_point_energy_kJ_per_mol": 63.9, "B3LYP-D4_symmetric_stretch_of_the_bonds_to_the_centre_cm⁻¹": 503, "symmetry_number": 2, "searched": {"relaxations by the learned potential": 264, "constitutions ranked by DFT": 4, "forms that DFT began to relax": 6}, "B3LYP-D4_harmonic_wavenumbers_cm⁻¹": "107 176 177 504 511 818 822 3787 3788", "B3LYP-D4_atoms_Å": "Au 0.000 0.000 0.000; O -1.327 -1.172 -0.987; O 1.331 1.224 0.915; H 1.030 1.340 1.829; H -1.080 -2.092 -0.813", "its_clusters_with_outer_waters": [{"hydrogen_bonds_given_to_the_outer_waters": 1, "hydrogen_bonds_taken_from_them": 4, "ωB97M-V_charge_on_them_e": -0.35, "B3LYP-D4_bonds_to_the_centre_Å": {"OH": [2.021, 2.031]}, "ωB97M-V_chemical_potential_less_that_with_no_outer_waters_kJ_per_mol": -6.2}, {"hydrogen_bonds_given_to_the_outer_waters": 2, "hydrogen_bonds_taken_from_them": 4, "ωB97M-V_charge_on_them_e": -0.32, "B3LYP-D4_bonds_to_the_centre_Å": {"OH": [2.021, 2.03]}, "ωB97M-V_chemical_potential_less_that_with_no_outer_waters_kJ_per_mol": -3.0}, {"hydrogen_bonds_given_to_the_outer_waters": 2, "hydrogen_bonds_taken_from_them": 4, "ωB97M-V_charge_on_them_e": -0.33, "B3LYP-D4_bonds_to_the_centre_Å": {"OH": [2.024, 2.027]}, "ωB97M-V_chemical_potential_less_that_with_no_outer_waters_kJ_per_mol": -3.5}], "the_first_cluster's_B3LYP-D4_atoms_Å": "Au 0.000 0.000 0.000; O -1.021 -1.460 -0.974; O 1.033 1.511 0.857; H 0.920 1.499 1.831; H -1.091 -2.240 -0.404; O 0.215 3.948 0.283; H 1.025 4.350 -0.109; H 0.486 2.994 0.463; O -0.107 4.484 2.941; H 0.530 5.159 3.222; H 0.026 4.396 1.962; O -3.979 -1.936 -4.035; H -4.610 -1.445 -4.583; H -3.728 -1.309 -3.299; O -2.014 1.889 -3.163; H -1.953 2.625 -2.510; H -1.084 1.609 -3.334; O -1.609 -2.506 -5.261; H -1.524 -1.927 -6.033; H -2.493 -2.281 -4.871; O 0.566 0.984 -3.625; H 0.482 -0.006 -3.562; H 0.872 1.156 -4.528; O -1.972 3.953 -1.319; H -1.998 4.817 -1.757; H -1.155 3.975 -0.754; O 2.675 4.709 -0.800; H 3.039 3.822 -0.546; H 3.163 5.346 -0.255; O -3.213 -0.317 -2.032; H -2.448 -0.782 -1.597; H -2.808 0.495 -2.426; O 0.245 -1.694 -3.332; H -0.236 -1.690 -2.460; H -0.413 -1.993 -4.000; O 3.399 2.160 -0.117; H 4.067 2.084 0.581; H 2.538 1.860 0.304; O 0.589 1.899 3.643; H 0.374 2.850 3.481; H 1.408 1.912 4.161"}], "run_times": ["a search by a learned potential (OrbMol-v2, with a cheap continuum), with single points by B3LYP-D4 in C-PCM water in PySCF, 3 runs (3 to 11 atoms): 18 to 64 s each on 8 vCPUs (AMD EPYC).", "relaxation of the likeliest forms by B3LYP-D4 in C-PCM water, in PySCF, 4 runs (3 to 11 atoms): 17 to 422 s each on 4 vCPUs (AMD EPYC, Intel Xeon).", "a search by a learned potential (OrbMol-v2, with a cheap continuum), with single points and forces by B3LYP-D4 in C-PCM water in PySCF, 2 runs (8 to 11 atoms): 55 to 61 s each on 8 vCPUs (AMD EPYC, Intel Xeon).", "vibrations by B3LYP-D4 in C-PCM water, in PySCF, 4 runs (2 to 11 atoms): 5 to 220 s each on 4 vCPUs (AMD EPYC).", "def2-TZVPD single points in PySCF, in four functionals in SMD water, and in ωB97M-V also in C-PCM and a vacuum, 7 runs (2 to 11 atoms): 5 to 185 s each on 4 vCPUs (AMD EPYC).", "a search of outer waters by a learned potential (OrbMol-v2, with a cheap continuum), 6 runs (41 to 47 atoms): 370 to 743 s each on 32 vCPUs (AMD EPYC, Intel Xeon).", "relaxation with outer waters by B3LYP-D4 in C-PCM water, in PySCF, 6 runs (41 to 47 atoms): 365 to 943 s each on 16 vCPUs (AMD EPYC, Intel Xeon).", "vibrations with outer waters by B3LYP-D4 in C-PCM water, in PySCF, 9 runs (41 to 47 atoms): 988 to 1,417 s each on 32 vCPUs (AMD EPYC, Intel Xeon).", "def2-TZVPD single points in PySCF, in three functionals in SMD water, 3 runs (47 atoms): 869 to 1,061 s each on 16 vCPUs (AMD EPYC, Intel Xeon).", "a search for forms with more bound waters by a learned potential (OrbMol-v2, with a cheap continuum), with single points by B3LYP-D4 in C-PCM water in PySCF (8 atoms): 24 s on 8 vCPUs (Intel Xeon).", "def2-TZVPD single points in PySCF, in three functionals in SMD water, 3 runs (41 atoms): 917 to 1,032 s each on 8 vCPUs (AMD EPYC).", "relaxation by B3LYP-D4 in C-PCM water, in PySCF (2 atoms): 17 s on 4 vCPUs (AMD EPYC)."]}